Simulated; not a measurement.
{"material": "amorphous Al₀.₇La₀.₃O₁.₅ on Si", "family": "amorphous insulators on silicon, germanium and other cubic channels", "design": {"channel": "Si", "host": "Al", "guest": "La", "share": 0.3, "nitrogen": 0}, "what": "one cell of amorphous Al₀.₇La₀.₃O₁.₅", "formula": "Al31La13O66", "method": "Quenched from the melt with the learned potential PET-MAD, which also gave the vibrations, and relaxed with its cell in r²SCAN (our DFT code). The gap with vibrations is from one snapshot, so its difference from the gap at rest is noisy. A gap is at Γ. It passes over one filled level for every 20 anions, and up to as many empty ones that are spread over fewer than ten atoms. Our DFT code is version 0.2.0, and VASP is version 6.6.1, in our patched build r10. PET-MAD gives forces in two ways, as the gradient of its energy and by a quicker direct prediction, which needn't agree with it. This cell was quenched with the gradient, and the glasses in the method's own check against measurements with the direct forces. The optical permittivity is from r²SCAN in VASP.", "check_against_measurements": {"summary": "This method failed its check, against internal photoemission from one group on 12 channels and photoemission from seven groups on silicon. Between channels, a change in the insulator's conduction edge over the channel's valence edge was 0.68 eV off (root mean square), where 0.5 was allowed and predicting no change gives 0.70. A change of insulator was 0.69 eV off for electrons, against 0.64, and 0.87 for holes, against 0.92. Without silica, both were about twice as far off as predicting no change. Against internal photoemission, the conduction edges of insulators other than silica lay 0.5 eV too low on silicon, on average, and 0.5 eV too high on germanium. Barriers for holes were 0.7 eV too high on average, and Al₂O₃'s and HfO₂'s on silicon 0.9 to 2.3 eV too high. Nine of the alloy channels weren't compared, SiGe among them. The channel's gap, which the barrier for electrons subtracts, is unchecked, as are the density, the permittivity and the bonds.", "properties": {}}, "caveats": ["By our own rule, a cell is partly crystallised if its cations' strongest Bragg peak is over half a perfect crystal's. Glassy ones have 0.15 to 0.4 of it, and some lie between.", "The hybrid's gaps of these glasses can miss those of real films by about 2 eV either way. Silica's is 9.9 eV against a measured 8.9 (Afanas'ev and Stesmans, 2000)."], "quench_ps": 13.8, "partly_crystallised": false, "density_g_cm3": 4.047, "optical_permittivity_zz": 3.044, "gap_ev": {"r2scan": 4.223, "hse06": 5.274, "dielectric_dependent_pbe0": 6.741, "dielectric_dependent_pbe0_with_vibrations": 6.493}, "cations": {"Al": {"anions_around": 4.258, "median_bond_angstrom": 1.782}, "La": {"anions_around": 7.077, "median_bond_angstrom": 2.521}}, "largest_force_left_ev_angstrom": 0.04, "structure_from_learned_potential": {"lattice_angstrom": [[11.478, 0.0, 0.0], [0.0, 11.478, 0.0], [0.0, 0.0, 11.478]], "sites_fractional": [["Al", 0.0004, 0.0457, 0.0583], ["O", 0.8129, 0.7354, 0.4465], ["O", 0.4892, 0.3529, 0.3917], ["La", 0.1587, 0.6087, 0.2573], ["O", 0.632, 0.5093, 0.288], ["La", 0.7891, 0.5098, 0.8299], ["O", 0.1384, 0.4496, 0.5637], ["O", 0.0822, 0.6939, 0.0694], ["La", 0.8279, 0.8414, 0.2371], ["O", 0.5492, 0.6371, 0.9409], ["O", 0.4596, 0.8205, 0.0733], ["O", 0.4683, 0.2254, 0.1527], ["O", 0.5502, 0.4158, 0.8002], ["Al", 0.7827, 0.1859, 0.8429], ["O", 0.9861, 0.949, 0.7065], ["Al", 0.957, 0.7042, 0.4378], ["La", 0.3721, 0.4806, 0.5373], ["La", 0.3418, 0.7172, 0.8289], ["La", 0.4845, 0.2286, 0.9291], ["O", 0.7241, 0.2607, 0.217], ["Al", 0.7255, 0.3223, 0.0651], ["O", 0.4342, 0.6477, 0.6672], ["O", 0.7073, 0.6634, 0.7262], ["La", 0.681, 0.3919, 0.4437], ["O", 0.4187, 0.0434, 0.505], ["Al", 0.0917, 0.9221, 0.3099], ["O", 0.7899, 0.4594, 0.109], ["Al", 0.5897, 0.7591, 0.0327], ["O", 0.0488, 0.4425, 0.1478], ["Al", 0.4516, 0.2102, 0.4605], ["O", 0.921, 0.5761, 0.9629], ["O", 0.2172, 0.8474, 0.693], ["La", 0.5502, 0.0347, 0.6667], ["Al", 0.6058, 0.1583, 0.1935], ["Al", 0.5854, 0.6455, 0.6323], ["O", 0.7538, 0.373, 0.6719], ["Al", 0.7313, 0.5761, 0.1973], ["Al", 0.0494, 0.6488, 0.9255], ["O", 0.7034, 0.9217, 0.3864], ["O", 0.7997, 0.3118, 0.9286], ["O", 0.5711, 0.2422, 0.5688], ["O", 0.249, 0.3797, 0.7584], ["Al", 0.1284, 0.4793, 0.7257], ["O", 0.3367, 0.1153, 0.9936], ["O", 0.4317, 0.898, 0.7506], ["Al", 0.0349, 0.4081, 0.4602], ["Al", 0.8992, 0.3262, 0.6581], ["O", 0.2002, 0.6113, 0.6835], ["O", 0.4512, 0.8937, 0.3316], ["O", 0.5817, 0.5058, 0.564], ["Al", 0.5167, 0.4906, 0.9302], ["Al", 0.3841, 0.8675, 0.1914], ["O", 0.5741, 0.7622, 0.531], ["Al", 0.0682, 0.819, 0.694], ["O", 0.3247, 0.1826, 0.3577], ["O", 0.5883, 0.3986, 0.0332], ["Al", 0.1646, 0.8221, 0.0809], ["O", 0.7222, 0.9178, 0.6338], ["O", 0.2575, 0.78, 0.1975], ["O", 0.9659, 0.0067, 0.3369], ["O", 0.0467, 0.0539, 0.914], ["Al", 0.7088, 0.8299, 0.5083], ["Al", 0.6116, 0.3199, 0.6958], ["O", 0.6566, 0.1617, 0.0342], ["O", 0.1518, 0.3094, 0.9594], ["O", 0.637, 0.001, 0.1773], ["La", 0.9119, 0.1823, 0.3061], ["O", 0.0217, 0.5613, 0.4223], ["Al", 0.1392, 0.6151, 0.5439], ["Al", 0.332, 0.1495, 0.1405], ["O", 0.2132, 0.9426, 0.3995], ["O", 0.3299, 0.0138, 0.206], ["O", 0.8595, 0.9972, 0.1012], ["O", 0.3365, 0.2828, 0.5564], ["O", 0.2282, 0.8379, 0.9471], ["Al", 0.3363, 0.0266, 0.3667], ["O", 0.9089, 0.3321, 0.5034], ["Al", 0.017, 0.0886, 0.7647], ["Al", 0.721, 0.0107, 0.0272], ["O", 0.1522, 0.5427, 0.882], ["Al", 0.2379, 0.4175, 0.9107], ["O", 0.3881, 0.1624, 0.7593], ["Al", 0.273, 0.2393, 0.6886], ["O", 0.0839, 0.3031, 0.3615], ["O", 0.1499, 0.1489, 0.712], ["O", 0.0292, 0.7798, 0.3242], ["O", 0.6748, 0.7082, 0.1504], ["Al", 0.2308, 0.298, 0.323], ["O", 0.0355, 0.7319, 0.567], ["O", 0.7878, 0.0414, 0.8847], ["Al", 0.0989, 0.3038, 0.0962], ["O", 0.879, 0.623, 0.221], ["O", 0.2281, 0.2606, 0.1729], ["O", 0.9019, 0.1923, 0.7362], ["O", 0.6835, 0.8662, 0.9725], ["La", 0.2609, 0.0093, 0.8394], ["O", 0.976, 0.4397, 0.7284], ["O", 0.5593, 0.1275, 0.3454], ["Al", 0.5814, 0.9768, 0.3215], ["O", 0.0043, 0.7412, 0.8133], ["O", 0.2816, 0.4445, 0.3193], ["Al", 0.9289, 0.5274, 0.1076], ["O", 0.6394, 0.1935, 0.7832], ["O", 0.2554, 0.6515, 0.4511], ["O", 0.3722, 0.4553, 0.9731], ["La", 0.4642, 0.4239, 0.2105], ["O", 0.0884, 0.9418, 0.1448], ["La", 0.81, 0.8525, 0.7978], ["La", 0.3592, 0.8218, 0.5417], ["O", 0.0033, 0.1868, 0.1272]]}, "structure_after_r2scan": {"lattice_angstrom": [[11.54, 0.059, 0.03], [0.059, 11.25, -0.294], [0.03, -0.294, 11.695]], "sites_fractional": [["Al", 0.0039, 0.0453, 0.055], ["O", 0.8133, 0.7355, 0.446], ["O", 0.4838, 0.3549, 0.3992], ["La", 0.1509, 0.6067, 0.2552], ["O", 0.6378, 0.5152, 0.3016], ["La", 0.7741, 0.5192, 0.8282], ["O", 0.1335, 0.4467, 0.5621], ["O", 0.0749, 0.6998, 0.0669], ["La", 0.8341, 0.845, 0.2388], ["O", 0.6018, 0.6229, 0.9412], ["O", 0.4692, 0.7951, 0.0711], ["O", 0.4655, 0.2261, 0.1581], ["O", 0.5539, 0.4101, 0.806], ["Al", 0.7832, 0.1859, 0.8424], ["O", 0.9835, 0.9478, 0.7089], ["Al", 0.9576, 0.7076, 0.4397], ["La", 0.3701, 0.4789, 0.5458], ["La", 0.328, 0.7089, 0.8266], ["La", 0.4881, 0.2226, 0.9321], ["O", 0.715, 0.2666, 0.2232], ["Al", 0.7168, 0.3227, 0.0686], ["O", 0.4305, 0.6557, 0.6653], ["O", 0.7035, 0.674, 0.7194], ["La", 0.6776, 0.3877, 0.4504], ["O", 0.416, 0.0408, 0.4979], ["Al", 0.0902, 0.9275, 0.3104], ["O", 0.7886, 0.4555, 0.1189], ["Al", 0.6093, 0.7525, 0.0363], ["O", 0.0522, 0.4438, 0.1349], ["Al", 0.4469, 0.2078, 0.4603], ["O", 0.9108, 0.575, 0.9652], ["O", 0.2123, 0.8454, 0.6986], ["La", 0.5453, 0.03, 0.657], ["Al", 0.602, 0.1588, 0.198], ["Al", 0.5811, 0.6578, 0.6296], ["O", 0.75, 0.3673, 0.6725], ["Al", 0.7369, 0.5778, 0.2114], ["Al", 0.036, 0.65, 0.9274], ["O", 0.7016, 0.9222, 0.3861], ["O", 0.785, 0.3164, 0.9299], ["O", 0.5667, 0.2403, 0.5699], ["O", 0.2449, 0.3843, 0.7538], ["Al", 0.1214, 0.4798, 0.723], ["O", 0.3543, 0.1002, 0.9949], ["O", 0.4266, 0.9044, 0.7437], ["Al", 0.0302, 0.4062, 0.46], ["Al", 0.8963, 0.3237, 0.6569], ["O", 0.1934, 0.6125, 0.6836], ["O", 0.4544, 0.8862, 0.3224], ["O", 0.5787, 0.5124, 0.565], ["Al", 0.5227, 0.4939, 0.9343], ["Al", 0.39, 0.8538, 0.1841], ["O", 0.5704, 0.7749, 0.5337], ["Al", 0.0647, 0.8146, 0.7002], ["O", 0.3218, 0.1803, 0.3569], ["O", 0.5749, 0.3988, 0.0414], ["Al", 0.1676, 0.8213, 0.0811], ["O", 0.7253, 0.925, 0.631], ["O", 0.2612, 0.7691, 0.1889], ["O", 0.9642, 0.0138, 0.3361], ["O", 0.0518, 0.0548, 0.9133], ["Al", 0.7081, 0.834, 0.5051], ["Al", 0.6118, 0.3099, 0.6997], ["O", 0.6563, 0.1612, 0.0415], ["O", 0.192, 0.3124, 0.9669], ["O", 0.6425, 1.0, 0.1791], ["La", 0.9102, 0.1886, 0.2904], ["O", 0.0213, 0.56, 0.4219], ["Al", 0.136, 0.6118, 0.5436], ["Al", 0.3372, 0.14, 0.139], ["O", 0.2139, 0.9425, 0.3936], ["O", 0.335, 0.0037, 0.2006], ["O", 0.8652, 0.0026, 0.1055], ["O", 0.3349, 0.278, 0.5603], ["O", 0.2318, 0.8414, 0.9512], ["Al", 0.3382, 0.0211, 0.3593], ["O", 0.9059, 0.3308, 0.5038], ["Al", 0.0188, 0.0895, 0.7674], ["Al", 0.7288, 0.0121, 0.0317], ["O", 0.142, 0.5453, 0.8779], ["Al", 0.2434, 0.4314, 0.903], ["O", 0.3869, 0.1679, 0.763], ["Al", 0.2727, 0.2378, 0.6891], ["O", 0.0802, 0.304, 0.3546], ["O", 0.1504, 0.1477, 0.7141], ["O", 0.0302, 0.7836, 0.3306], ["O", 0.6846, 0.7111, 0.1602], ["Al", 0.2272, 0.2931, 0.3161], ["O", 0.0324, 0.7315, 0.5699], ["O", 0.7955, 0.0451, 0.8936], ["Al", 0.1102, 0.3016, 0.0878], ["O", 0.8867, 0.6227, 0.2231], ["O", 0.2215, 0.2398, 0.1722], ["O", 0.9026, 0.1934, 0.7394], ["O", 0.6944, 0.864, 0.9771], ["La", 0.2628, 0.0115, 0.8391], ["O", 0.9722, 0.44, 0.7267], ["O", 0.5535, 0.127, 0.3449], ["Al", 0.5819, 0.973, 0.3179], ["O", 0.9971, 0.7411, 0.816], ["O", 0.2772, 0.4412, 0.308], ["Al", 0.9253, 0.5231, 0.1035], ["O", 0.6415, 0.1826, 0.7806], ["O", 0.2537, 0.6491, 0.4569], ["O", 0.372, 0.5005, 0.9486], ["La", 0.4679, 0.432, 0.2253], ["O", 0.0903, 0.9452, 0.1475], ["La", 0.807, 0.8567, 0.7919], ["La", 0.3491, 0.8254, 0.5426], ["O", 0.0026, 0.1949, 0.1131]]}, "run_times": ["r²SCAN and HSE06 on the channel's crystal in our DFT code (8 atoms): 26 s on 16 vCPUs (Intel Xeon).", "melt and quench of the insulator on the channel with PET-MAD, 10 runs (229 atoms): 873 to 1,514 s each on 16 vCPUs (AMD EPYC, Intel Xeon).", "r²SCAN relaxation of the stack in our DFT code, 10 runs (229 atoms): 102 to 176 s each on 16 vCPUs (AMD EPYC, Intel Xeon).", "melt, quench and vibrations of the glass with PET-MAD, on its energy's gradient, 6 runs (110 atoms): 4,251 to 4,314 s each on 4 vCPUs (AMD EPYC).", "r²SCAN relaxation of the glass in our DFT code, 6 runs (110 atoms): 75 to 379 s each on 16 vCPUs (AMD EPYC, Intel Xeon).", "levels of the glass in our DFT code, once with HSE06 and twice with dielectric-dependent PBE0, 6 runs (110 atoms): 180 to 323 s each on 16 vCPUs (AMD EPYC)."]}